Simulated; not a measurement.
{"formula": "Ca3O2(SO4)", "space_group": "Cmc2_1", "property": "spontaneous polarisation and its reversal", "method": {"name": "r²SCAN, by the Berry phase along a path from a relaxed non-polar structure, at 0 K", "program": "The DFT code, with our own scripts for that structure, the path, the branch and the barrier", "known_error": "In our tests on 22 ferroelectric phases, the polarisation at 0 K was typically 28% from the one measured at finite temperature and usually too high, by half or more in all five with barriers under 5 meV per atom. At worst it was 6.6 times the measured one in SrBi₂Ta₂O₉ and 3.5 times in Sn₂P₂S₆, or 1.9 and 2.3 times other published values, which we took up only after seeing those misses. No measurement tests the barrier or the field."}, "notes": ["The polarisation is the change from the reference, a non-polar structure halfway to the reversed crystal, on the one branch that the Berry phase follows over 7 points of a path from there to the crystal, which are interpolated and not relaxed. It is the charge that this route carries, and one that moves other atoms, or turns whole molecules, can give another size or the opposite sign.", "The reference was relaxed with its symmetry held, and is given with its own axes, origin and order of sites.", "The reference is the top of the path. Another route could be easier.", "The ideal field comes from the path's steepest slope of the energy against the polarisation, with the whole crystal turning over at once. Real crystals switch at far lower fields, by moving the walls between domains, if they don't break down first.", "Of four far references that were found, DFT was given only the one that a learned potential, PET-OMat, chose after relaxing each itself. No value here is the potential's.", "References were sought only in the crystal's primitive cell. An antipolar order that needs a larger cell wasn't tried, and could lie far lower, even below the crystal.", "The remaining notes are on the crystal's structure and ground state.", "The gap in r²SCAN is typically 20 to 30% too narrow, by our tests."], "caution": "Some of these results are doubtful; see the notes after them.", "values": {"spontaneous_polarisation_μC_per_cm2": 5.3, "switching_barrier_upper_bound_meV_per_atom": 13.9, "polar_well_depth_upper_bound_meV_per_atom": 13.9, "ideal_switching_field_upper_bound_MV_per_cm": 49.5, "its_components_along_the_axes_μC_per_cm2": {"c": -5.3}, "quanta_between_branches_μC_per_cm2": {"c": 31.9}, "shifts_along_the_polarisation_Å": {"Ca1": 0.17, "Ca2": 0.09, "S": -0.06, "O1": -0.29, "O2": 0.01, "O3": 0.0, "O4": 0.14}, "reference_band_gap_eV": 3.5, "reference_energy_above_the_crystal_meV_per_atom": 13.9, "reference_structure": {"space_group": "P2_1/m", "cell": {"a": 7.012, "b": 5.804, "c": 7.131, "beta": 102.22}, "sites": [["Ca", "2e", 0.0988, 0.25, 0.4295], ["Ca", "2e", 0.1436, 0.25, 0.8889], ["Ca", "2e", 0.6212, 0.25, 0.2862], ["S", "2e", 0.6464, 0.25, 0.7983], ["O", "2e", 0.5145, 0.25, 0.9352], ["O", "2e", 0.5337, 0.25, 0.599], ["O", "4f", 0.1523, 0.5039, 0.6766], ["O", "4f", 0.2276, 0.5396, 0.1685]]}}, "structure": {"cell": {"a": 9.112, "b": 11.026, "c": 5.802}, "sites": [["Ca", "4a", 0, 0.0801, 0], ["Ca", "8b", 0.2162, 0.3997, 0.0123], ["S", "4a", 0, 0.3278, 0.5385], ["O", "4a", 0, 0.2912, 0.7887], ["O", "4a", 0, 0.4622, 0.5261], ["O", "8b", 0.1327, 0.28, 0.4233], ["O", "8b", 0.1637, 0.0045, 0.255]], "relaxed_in": "r²SCAN", "starting_structure": "a calculated one from the Alexandria database"}, "ground_state": {"method": "r²SCAN", "program": "dft", "energy_above_hull_meV_per_atom": 124, "magnetic_order": "none"}, "notes_on_the_results": {"notes": ["The shifts of the crystal's sites run from the reference to the crystal, and are measured from the mean of the O atoms. The largest shift in any direction is 0.96 Å, of O.", "The path has a gap at every point that was calculated.", "Another reference, in space group Cmcm, lies 442 meV per atom above the crystal. Its unrelaxed path's barrier is 442 meV per atom. By that route the polarisation would be 58.5 μC/cm² along +c, since other atoms end in other places, and so more or less charge is carried across the crystal.", "The search went on to far references, which take a large shear, or a shift of over 1.2 Å for some atom or 0.56 Å as a root mean square. Their paths' values are printed only for comparison, since a real crystal may well not switch by so long a route.", "A far one, in space group C2/c, lies 524 meV per atom above the crystal. Its unrelaxed path's barrier is 911 meV per atom, and it carries 58.5 μC/cm²."]}, "run_times": {"this_property": ["r²SCAN relaxation, 5 runs (20 atoms): from 7 s (36 k-points, 2 steps) to 27 s (36 k-points, 22 steps) on 16 vCPUs, summing to 69 s.", "r²SCAN single point, 2 runs (20 atoms): 9 s (147 k-points) and 12 s (150 k-points) on 16 vCPUs.", "r²SCAN single point (20 atoms, 120 k-points): 29 s on 4 vCPUs (Intel Xeon).", "r²SCAN single point with band energies, 3 runs (20 atoms): from 12 s (36 k-points, bands at 91 k-points) to 13 s (90 k-points, bands at 91 k-points) on 16 vCPUs (AMD EPYC), summing to 38 s.", "r²SCAN single point with band energies, 3 runs (20 atoms): from 14 s (36 k-points, bands at 5 k-points) to 39 s (90 k-points, bands at 4 k-points) on 4 vCPUs (Intel Xeon), summing to 75 s.", "r²SCAN single point with Berry-phase polarisation, 14 runs (20 atoms): from 30 s (80 k-points) to 76 s (150 k-points) on 4 vCPUs (Intel Xeon), summing to 12 min.", "r²SCAN single point with Berry-phase polarisation, 10 runs (20 atoms, 150 k-points): 10 to 18 s each on 16 vCPUs (AMD EPYC), summing to 2.3 min.", "The learned potential PET-OMat, screening of polarisation-switching paths (20 atoms, 4 paths): 30 s on 4 vCPUs (Intel Xeon).", "Together these used 2.1 vCPU-hours."]}}